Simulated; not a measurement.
{"formula": "In2Sn2S3", "space_group": "C2/c", "property": "surface energy and work function", "of": {"face": "(1 1 -1)", "termination": "Sn, with InS at 0.79 Å beneath it as cut"}, "method": {"name": "r²SCAN+rVV10 on a slab", "program": "dft"}, "notes": ["The cut parts a slightly buckled plane of atoms, and a face that ends in the whole plane can have very different values.", "The cut breaks 5.9 Sn–S (2.84 to 2.99 Å), 3.0 In–S (2.77 Å) and 1.5 In–In (3.33 Å) bonds per nm², besides 5.9 In–Sn (3.43 to 3.45 Å) contacts, for the two new faces together.", "The slab is bare and stoichiometric. A learned potential (PET-OMat) chose its cut and starting positions, from which r²SCAN+rVV10 relaxed it.", "The values leave out spin–orbit coupling."], "caution": "Some of these results are doubtful; see the notes after them.", "values": {"surface_energy_J_per_m2": null, "work_function_eV": null}, "structure": {"cell": {"a": 12.351, "b": 8.176, "c": 7.119, "beta": 103.54}, "sites": [["In", "8f", 0.1056, 0.1302, 0.0661], ["Sn", "8f", 0.1298, 0.3629, 0.4774], ["S", "4e", 0, 0.5757, 0.25], ["S", "8f", 0.2611, 0.4162, 0.1793]], "relaxed_in": "r²SCAN+rVV10", "starting_structure": "a calculated one from the Open Quantum Materials Database", "slab": {"atoms": 42, "thickness_A": 15.6, "surface_cell": {"a": 7.41, "b": 9.22, "gamma": 99.4}}}, "ground_state": {"method": "r²SCAN+rVV10", "program": "dft", "energy_above_hull_meV_per_atom": 131, "magnetic_order": "none"}, "notes_on_the_results": {"notes": ["More than 3.5 Å below the face, neighbouring atoms move 0.5 Å against each other as the slab relaxes, so it may no longer be a piece of this crystal. So its figures are unreliable, and none is given as a value.", "The remaining notes are on the crystal's structure and ground state.", "The crystal's relaxation moved far from the starting structure.", "The ground state's bands, in r²SCAN+rVV10, touch or overlap only slightly, and that functional can close a real gap."], "on_the_method": {"known_error": "None applies, since it gives no value."}}, "run_times": {"this_property": ["The learned potential PET-OMat, first guess at the structure, which DFT may not use (14 atoms): 8 s on 4 vCPUs (AMD EPYC).", "The learned potential PET-OMat, screening and relaxations of candidate slabs, 4 runs (at most 112 atoms): from 60 s (1 face) to 6.2 min (15 faces) on 16 vCPUs, summing to 10 min.", "r²SCAN+rVV10 relaxation in a fixed cell, 5 runs (cell with vacuum): from 77 s (56 atoms, 15 k-points, 6 steps) to 3.4 min (42 atoms, 20 k-points, 14 steps) on 16 vCPUs, summing to 12 min.", "r²SCAN+rVV10 single point, 8 runs: from 54 s (14 atoms, 736 k-points) to 3.2 min (56 atoms, 32 k-points, cell with vacuum) on 16 vCPUs (Intel Xeon), summing to 15 min.", "r²SCAN+rVV10 single point with band energies, 3 runs (cell with vacuum): from 80 s to 3.0 min (both of those: 56 atoms, 32 k-points, bands at 17 k-points) on 16 vCPUs, summing to 6.0 min.", "Together these used 12 vCPU-hours.", "These runs were for 5 cuts of its faces together."]}}